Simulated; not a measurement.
{"formula": "CuCd2GaS4", "space_group": "Cm", "property": "refractive index and optical absorption", "method": {"name": "r²SCAN by independent particles, moved to HSE06's gap, without excitons, local fields, phonons or spin–orbit coupling", "program": "dft", "known_error": "In our tests on 54 crystals with direct gaps over 1.2 eV, it missed the refractive index measured below the gap by 3% on average, while Abbe numbers were about a quarter too high, and absorption near the edge was often only half the measured."}, "notes": ["The onsets share the error of HSE06's gap. In our tests on 80 compounds of Cu or Ag, HSE06 missed the measured gap by 0.35 eV on average, and was usually too narrow.", "The remaining notes are on the crystal's structure and ground state.", "r²SCAN puts Cu's and Ag's filled d levels too high, so such a compound's gap is typically 0.6 to 1.1 eV too narrow, and can close."], "caution": "Some of these results are doubtful; see the notes after them.", "values": {"refractive_index_at_long_wavelengths": 2.51, "electronic_permittivity": 6.28, "refractive_index_at_589_nm": 2.54, "refractive_index_at_589_nm_by_polarisation": {"along b": 2.39, "at 15° from a": 2.57, "at 12° from c": 2.67}, "birefringence_at_long_wavelengths": 0.045, "birefringence_at_589_nm": 0.28, "abbe_number": null, "onset_of_direct_absorption_at_1_per_μm_eV": 1.17, "onset_above_band_gap_eV": 0.03, "onset_of_direct_absorption_at_10_per_μm_eV": 3.27, "direct_absorption_at_589_nm_per_μm": 5.1, "efficiency_of_an_ideal_solar_cell_0.5_μm_thick_by_direct_absorption_percent": 31.3}, "structure": {"cell": {"a": 14.671, "b": 3.923, "c": 6.804, "beta": 116.66}, "sites": [["Cu", "2a", 0, 0, 0], ["Cd", "2a", 0.2404, 0, 0.8885], ["Cd", "2a", 0.744, 0, 0.4193], ["Ga", "2a", 0.4957, 0, 0.4688], ["S", "2a", 0.045, 0, 0.6993], ["S", "2a", 0.3212, 0, 0.3088], ["S", "2a", 0.5526, 0, 0.2066], ["S", "2a", 0.8247, 0, 0.8229]], "relaxed_in": "r²SCAN", "starting_structure": "a calculated one from the Alexandria database"}, "ground_state": {"method": "r²SCAN", "program": "dft", "energy_above_hull_meV_per_atom": 74, "magnetic_order": "none"}, "notes_on_the_results": {"notes": ["Every transition is moved up by 0.86 eV, which makes the least direct gap 1.14 eV, as in HSE06. That is also its band gap.", "The transition across r²SCAN's least direct gap, at Γ, is weak: its Kane energy 2|p|²/m is 0.63 eV, as a mean over polarisations. The first transition at that point whose mean Kane energy is 1 eV or more lies 0.43 eV higher.", "Some polarisation reaches 1 per μm at 1.14 eV, and at 1.51 eV all of them do, a spread of 0.38 eV. The first polarisation lies along b and the last at 21° from c, 90° apart.", "Up to 8 eV, the mean ε₂, smoothed, has a peak of 8.3 at 6.8 eV.", "Light of 589 nm lies above the direct gap, so the index there is the real part of a complex one, which we haven't tested and which can change fast with the wavelength. The mean index doesn't rise from 656 nm to 486, where it is 2.56 and 2.56, so it has no Abbe number.", "Sunlight (AM1.5G) offers 43.1 mA/cm² above the band gap of 1.14 eV, of which a film 500 nm thick on a mirror, with no reflection at its front, absorbs 40.4. With only the radiative loss of a perfect absorber with that gap, a film's efficiency would be 31.3%. That is as uncertain as the absorption near the edge.", "The shift exceeds the gap that it corrects, so the strength of the absorption near the edge is uncertain."]}, "run_times": {"this_property": ["HSE06 single point (8 atoms, 80 k-points): 14 s on 16 vCPUs (AMD EPYC).", "r²SCAN single point with independent-particle optics, 2 runs (8 atoms, 200 k-points): 30 s (1 k-point for the optics, 11 empty bands) and 8.1 min (34 empty bands) on 4 vCPUs (AMD EPYC).", "Together these used 38 vCPU-minutes."]}}